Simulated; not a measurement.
{"formula": "C11H9N5O8", "space_group": "Cc", "property": "band gap", "method": {"name": "HSE06, without phonons or spin–orbit coupling, but for the values that name the coupling", "program": "dft", "known_error": ""}, "notes": ["HSE06's band edges were sought on its k-mesh, at points where the ground state's bands lie at or near their edges, and where its own levels pointed to a narrower gap. So a place that symmetry doesn't fix is usually taken from those bands, and is only rough.", "Coordinates of k are in the reciprocal axes of the conventional cell."], "caution": "The crystal's structure or ground state is in some doubt; see the notes after the results.", "structure": {"cell": {"a": 9.894, "b": 8.835, "c": 14.152, "beta": 96.52}, "sites": [["C", "4a", 0, 0.0089, 0], ["C", "4a", 0.0009, 0.0811, 0.4194], ["C", "4a", 0.0563, 0.2231, 0.4277], ["C", "4a", 0.0575, 0.0399, 0.5892], ["C", "4a", 0.1137, 0.1827, 0.5981], ["C", "4a", 0.1145, 0.2876, 0.5181], ["C", "4a", 0.2629, 0.2455, 0.0372], ["C", "4a", 0.3054, 0.2992, 0.203], ["C", "4a", 0.328, 0.1032, 0.0538], ["C", "4a", 0.368, 0.1627, 0.2208], ["C", "4a", 0.3802, 0.0638, 0.1449], ["H", "4a", 0.0567, 0.0324, 0.151], ["H", "4a", 0.172, 0.3963, 0.9402], ["H", "4a", 0.2129, 0.4425, 0.1002], ["H", "4a", 0.2194, 0.2236, 0.8932], ["H", "4a", 0.2907, 0.3831, 0.2562], ["H", "4a", 0.3747, 0.0806, 0.4948], ["H", "4a", 0.4075, 0.1315, 0.2923], ["H", "4a", 0.4311, 0.0441, 0.6582], ["H", "4a", 0.4575, 0.4595, 0.8506], ["O", "4a", 0.0158, 0.2433, 0.265], ["O", "4a", 0.0815, 0.4447, 0.3429], ["O", "4a", 0.1597, 0.4185, 0.5248], ["O", "4a", 0.1738, 0.1324, 0.7573], ["O", "4a", 0.2177, 0.3555, 0.7062], ["O", "4a", 0.333, 0.017, 0.9759], ["O", "4a", 0.3797, 0.3093, 0.411], ["O", "4a", 0.447, 0.2582, 0.5581], ["N", "4a", 0.0512, 0.3097, 0.3402], ["N", "4a", 0.172, 0.2273, 0.6928], ["N", "4a", 0.2096, 0.2897, 0.9505], ["N", "4a", 0.2557, 0.3364, 0.113], ["N", "4a", 0.4385, 0.3452, 0.489]], "relaxed_in": "r²SCAN+rVV10", "starting_structure": "a measured one from the Crystallography Open Database"}, "values": {"band_gap_eV": 2.52, "gap_type": "indirect, but nearly direct", "valence_top_at": "Γ", "conduction_bottom_at": "near k = (0.28, 0.42, −0.11)", "least_direct_gap_eV": 2.53, "least_direct_gap_at": "near k = (0, 0.17, 0)", "band_gap_with_spin_orbit_eV": 2.52}, "ground_state": {"method": "r²SCAN+rVV10", "program": "dft", "energy_above_hull_meV_per_atom": 467, "band_gap_eV": 1.71, "magnetic_order": "none"}, "notes_on_the_results": {"notes": ["Spin–orbit coupling doesn't change the gap in r²SCAN on this structure, and so is taken not to change HSE06's.", "The remaining notes are on the crystal's structure and ground state.", "Its volume ends 8% smaller and its cell's a ends 7% shorter than in the measured structure from which it began. The calculation leaves out thermal and zero-point expansion."]}, "run_times": {"this_property": ["HSE06 single point with band energies (66 atoms, 16 k-points, bands at 5 k-points): 72 s on 32 vCPUs (Intel Xeon).", "r²SCAN single point, 2 runs (66 atoms): 15 s (72 k-points) and 18 s (16 k-points) on 16 vCPUs.", "r²SCAN single point with band energies, 3 runs (66 atoms, 16 k-points): from 29 s (bands at 29 k-points) to 56 s (bands at 51 k-points) on 16 vCPUs (Intel Xeon), summing to 2.0 min.", "r²SCAN+SOC single point with band energies (66 atoms, 16 k-points, with a search for the band edges over many further k-points): 4.7 min on 16 vCPUs (Intel Xeon).", "Together these used 2.6 vCPU-hours.", "Of these, the runs added for a study of the band edges with spin–orbit coupling (methods run: r²SCAN, r²SCAN+SOC) used 1.9 vCPU-hours.", "A calculation may also rest on runs that weren't added for it."]}}